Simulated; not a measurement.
{"formula": "Sr3P2F", "space_group": "C2/c", "property": "spin–orbit splittings at the band edges", "method": {"name": "r²SCAN with spin–orbit coupling", "program": "dft", "known_error": "In our tests on 11 semiconductors with no atom heavier than tellurium, r²SCAN's split-off energies were typically 5% under the measured ones (in Carrier and Wei, arXiv:cond-mat/0403409), while its gaps are usually too narrow, and its spin splittings have had only one test against measurement (Sakano et al., arXiv:1205.3005)."}, "notes": ["The bands, and so the gap, were made self-consistent with spin–orbit coupling, with no atom moved.", "The crystal has an inversion, which with time reversal keeps every level twofold, so no band's spins are split.", "Coordinates of k are in the reciprocal axes of the conventional cell.", "The remaining notes are on the crystal's structure and ground state.", "The gap in r²SCAN+rVV10 is typically 20 to 30% too narrow, by our tests."], "structure": {"cell": {"a": 6.181, "b": 14.346, "c": 14.397, "beta": 100.33}, "sites": [["Sr", "4e", 0, 0.0017, 0.25], ["Sr", "4e", 0, 0.6168, 0.25], ["Sr", "8f", 0.1758, 0.3135, 0.3734], ["Sr", "8f", 0.2411, 0.0862, 0.013], ["P", "8f", 0.1418, 0.192, 0.8146], ["P", "8f", 0.2372, 0.1069, 0.4251], ["F", "8f", 0.2071, 0.4943, 0.3402]], "relaxed_in": "r²SCAN+rVV10", "starting_structure": "a calculated one from the Alexandria database"}, "values": {"r²SCAN_gap_without_the_coupling_eV": 1.63, "r²SCAN_gap_with_the_coupling_eV": 1.63, "valence_top_at": "near k = (0.08, 0, −0.33)", "conduction_bottom_at": "near k = (0.46, 0.04, −0.46)", "valence_spin_splitting_meV": 0, "valence_spin_splitting_coefficient_α_eV_Å": 0, "conduction_spin_splitting_meV": 0, "conduction_spin_splitting_coefficient_α_eV_Å": 0}, "ground_state": {"method": "r²SCAN+rVV10", "program": "dft", "energy_above_hull_meV_per_atom": 86, "magnetic_order": "none"}, "notes_on_the_results": {"notes": ["Without the coupling, neither edge is a threefold level that lies clear of the other bands, so no split-off energy is given."]}, "run_times": {"this_property": ["r²SCAN single point (24 atoms, 16 k-points): 19 s on 4 vCPUs (AMD EPYC).", "r²SCAN single point (24 atoms, 75 k-points): 13 s on 16 vCPUs (AMD EPYC).", "r²SCAN single point with band energies, 3 runs (24 atoms, 16 k-points): from 14 s (bands at 35 k-points) to 19 s (bands at 25 k-points) on 16 vCPUs (AMD EPYC), summing to 48 s.", "r²SCAN single point with band energies (24 atoms, 16 k-points, bands at 7 k-points): 22 s on 4 vCPUs (AMD EPYC).", "r²SCAN+SOC single point with band energies (24 atoms, 16 k-points, with a search for the band edges over many further k-points): 34 s on 16 vCPUs (AMD EPYC).", "Together these used 28 vCPU-minutes."]}}